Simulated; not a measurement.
{"formula": "Al19CrO30", "space_group": "P1", "property": "magnetic ground state among collinear orders", "method": {"name": "r²SCAN+U (U = 1 eV on Cr)", "program": "dft", "known_error": "On oxides and halides with a U in our tests, it told rightly whether a magnet has a net moment or is an antiferromagnet in 158 of 184, missed measured ordered moments by 0.3 μB on average, and gave an order to 10 of 11 that really have none. Its competing phases and elements may have used one too. Put on one zero, their energies agreed within 0.13 meV per atom in nine of ten, but about one magnetic run in fifty ended in another state."}, "notes": ["The moments are spins alone, and a site's is that within a sphere whose radius is about 0.4 of its atom's shortest bond.", "In our tests on oxides, the gap in r²SCAN with a U missed measured ones by 0.5 eV on average, and was about as often too wide as too narrow."], "caution": "Some of these results are doubtful; see the notes after them.", "structure": {"cell": {"a": 4.771, "b": 5.141, "c": 19.774, "alpha": 85.64, "beta": 89.98, "gamma": 62.36}, "sites": [["Al", "1a", 0, 0, 0], ["Al", "1a", 0.0115, 0.9723, 0.857], ["Al", "1a", 0.0989, 0.7982, 0.2991], ["Al", "1a", 0.1137, 0.7684, 0.1588], ["Al", "1a", 0.1986, 0.598, 0.5979], ["Al", "1a", 0.2134, 0.5687, 0.4576], ["Al", "1a", 0.3126, 0.3681, 0.7563], ["Al", "1a", 0.3985, 0.1983, 0.1996], ["Al", "1a", 0.4147, 0.1693, 0.0596], ["Al", "1a", 0.4987, 0.9982, 0.4982], ["Al", "1a", 0.5133, 0.9687, 0.358], ["Al", "1a", 0.598, 0.8002, 0.7969], ["Al", "1a", 0.6133, 0.7686, 0.6566], ["Al", "1a", 0.6987, 0.5982, 0.0997], ["Al", "1a", 0.716, 0.5701, 0.9592], ["Al", "1a", 0.7986, 0.3982, 0.3987], ["Al", "1a", 0.8136, 0.3687, 0.2584], ["Al", "1a", 0.8985, 0.1979, 0.6976], ["Al", "1a", 0.9132, 0.1686, 0.5572], ["Cr", "1a", 0.2967, 0.4056, 0.8981], ["O", "1a", 0.0496, 0.2835, 0.478], ["O", "1a", 0.0724, 0.5447, 0.2403], ["O", "1a", 0.0786, 0.1446, 0.3398], ["O", "1a", 0.1331, 0.4225, 0.1184], ["O", "1a", 0.14, 0.022, 0.2178], ["O", "1a", 0.1581, 0.285, 0.9822], ["O", "1a", 0.2508, 0.8826, 0.0796], ["O", "1a", 0.2702, 0.1395, 0.8358], ["O", "1a", 0.2829, 0.7521, 0.9401], ["O", "1a", 0.3335, 0.0226, 0.715], ["O", "1a", 0.3384, 0.6253, 0.8142], ["O", "1a", 0.3621, 0.8833, 0.5774], ["O", "1a", 0.45, 0.483, 0.6772], ["O", "1a", 0.4723, 0.7446, 0.4394], ["O", "1a", 0.4785, 0.3444, 0.539], ["O", "1a", 0.5336, 0.6222, 0.3173], ["O", "1a", 0.5397, 0.2222, 0.4169], ["O", "1a", 0.5626, 0.4833, 0.1791], ["O", "1a", 0.6498, 0.0835, 0.2788], ["O", "1a", 0.6699, 0.3468, 0.0406], ["O", "1a", 0.6788, 0.945, 0.1405], ["O", "1a", 0.7408, 0.8243, 0.0179], ["O", "1a", 0.7509, 0.2208, 0.9178], ["O", "1a", 0.7611, 0.0844, 0.7772], ["O", "1a", 0.84, 0.6934, 0.8781], ["O", "1a", 0.8725, 0.9444, 0.6387], ["O", "1a", 0.878, 0.5453, 0.7384], ["O", "1a", 0.9334, 0.8222, 0.5165], ["O", "1a", 0.9393, 0.4225, 0.6161], ["O", "1a", 0.9622, 0.6835, 0.3784]], "relaxed_in": "r²SCAN+U (U = 1 eV on Cr)", "starting_structure": "a calculated one from the Materials Project"}, "values": {"magnetic_order": "ferromagnetic", "kind_of_order_is_decided_in_this_method": false, "net_moment_μB_per_formula_unit": 3.0, "magnetisation_T": 0.082, "site_moments_μB": {"Cr": 2.4}, "list_of_orders": [{"order": "spins opposed in all of the Cr–Cr pairs at 4.77 Å, half at 5.14 Å and all at 19.77 Å", "energy_meV_per_magnetic_atom": -0.9}, {"order": "spins opposed in all of the Cr–Cr pairs at 4.77 Å, half at 5.14 Å and none at 19.77 Å", "energy_meV_per_magnetic_atom": -0.9}, {"order": "spins opposed in none of the Cr–Cr pairs at 4.77 Å, all at 5.14 Å and none at 19.77 Å", "energy_meV_per_magnetic_atom": 0.0}, {"order": "spins opposed in none of the Cr–Cr pairs at 4.77 Å, all at 5.14 Å and all at 19.77 Å", "energy_meV_per_magnetic_atom": 0.0}, {"order": "parallel spins", "energy_meV_per_magnetic_atom": 0}]}, "ground_state": {"method": "r²SCAN+U", "program": "dft", "energy_above_hull_meV_per_atom": 5}, "notes_on_the_results": {"notes": ["By their coarse meshes of k-points, the list's energies can be several meV off.", "The lowest orders that were compared lie within 1 meV per magnetic atom of each other, so in this method the crystal would order only below about 10 K, if at all, unless other pairs of spins couple more strongly.", "The magnetic order is undecided, since the lowest states are too close to rank with confidence. One of them has opposed spins and no net moment, and the values are for another.", "No state is clearly lower than this one, of those found from nine collinear starts. The list's distances and energies, per Cr, are from rougher runs with fewer k-points, on the structure relaxed from parallel spins. With the full k-points, and relaxed only where that promised a gain, the best other state lies 0.9 meV per Cr lower. That is so slight that parallel spins are shown by convention. The gap depends on the order: in r²SCAN+U and on the same k-points, another state, with opposed spins and no net moment, has a gap that is 0.10 eV wider. The list leaves out further states, from 0.0 up."]}}